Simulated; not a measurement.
{"formula": "AgCuGa2O4", "space_group": "P-6m2", "property": "point defect", "of": {"defect": "Si on Ga's site"}, "method": {"name": "r²SCAN supercell at one k-point, searched from several starting structures in PBEsol, corrected for its size, and set against HSE06's band edges", "program": "VASP 6.6.1, with our DFT code for the band edges and the permittivity, and pydefect 0.10.1 for the correction"}, "notes": ["Charges from +1 to −1 were calculated, in a supercell of 96 atoms whose images lie 10.3 Å apart. There, at one mean-value k-point, away from Γ, VASP relaxed nine defect structures with PBEsol, and then, with r²SCAN, the best at each charge that the defect held. A relaxation stops, often at its first step in the second functional, once it is predicted to gain under 4 meV more in the first or 8 meV in the second, and that gain is counted. One that runs out of steps may have up to 50 meV left. The size correction (after Kumagai and Oba) uses a static permittivity of 7.6 to 11.6 by axis.", "O₂ is taken as no richer than at 1000 K and 1 bar, and all else is at 0 K.", "Only the nearest neighbours are listed, so longer bonds may be left out.", "The remaining notes are on the crystal's structure and ground state.", "r²SCAN binds monovalent Cu in oxides too weakly against divalent Cu and the metal, by about 0.1 eV for each Cu atom in our test against measurement. So it makes Cu₂O unstable against CuO and Cu, though the real one is stable.", "r²SCAN puts Cu's and Ag's filled d levels too high, so such a compound's gap is typically 0.8 to 1.5 eV too narrow, and can close."], "caution": "Some of these results are doubtful; see the notes after them.", "values": {"host_band_gap_eV": 1.64, "stable_charges": [1, 0], "transition_levels": [{"charges": "+1/0", "above_valence_band_eV": 1.58, "below_conduction_band_eV": 0.06, "kind": "shallow donor"}], "formation_energy_with_fermi_level_at_valence_band_top_eV": {"+1": 0.5, "0": 2.08}, "formation_energy_with_fermi_level_in_mid_gap_eV": 1.32, "growth_for_these_energies": {"favours_the_defect": "most", "chemical_potentials_from_elements_at_0_K_eV": {"Si": -6.18, "Ga": -3.05}, "in_equilibrium_with": ["the phases into which the crystal would decompose, in its place", "solid CuO from the Materials Project", "solid Ga₂O₃ from the Materials Project", "solid SiO₂ from the Materials Project", "solid CuGaO₂ from the Materials Project"]}}, "structure": {"cell": {"a": 2.976, "c": 11.924}, "sites": [["Ag", "1a", 0, 0, 0], ["Cu", "1d", "1/3", "2/3", 0.5], ["Ga", "2i", "2/3", "1/3", 0.2605], ["O", "2g", 0, 0, 0.1763], ["O", "2h", "1/3", "2/3", 0.3449]], "relaxed_in": "r²SCAN", "starting_structure": "a calculated one from the Open Quantum Materials Database"}, "ground_state": {"method": "r²SCAN", "program": "our DFT code", "energy_above_hull_meV_per_atom": 31, "magnetic_order": "none"}, "notes_on_the_results": {"notes": ["Aligned by the mean electrostatic potential, HSE06's valence-band top lies 0.78 eV below r²SCAN's, and its conduction-band bottom 0.23 eV above r²SCAN's, whose gap is 0.64 eV with the supercell's settings. Unless it is said below, a deep level stays put while those edges move, so its depth changes by that edge's shift.", "The level (+1/0) is shallow: no deeper state of its electron was found by a search that began in PBEsol, and a hydrogen-like model with a calculated band mass of 0.47 free-electron masses binds it by roughly 0.063 eV.", "At a charge of +1, it has 6 O at 1.82 Å, where Ga had 6 O at 1.99 Å.", "These energies put the crystal 31 meV per atom above its competing phases of other formulas, so it is taken as level with them, which narrows the chemical potentials' range or fixes them.", "At a charge of −1 the extra electrons spread widely from each of the search's usual starting structures that settled in PBEsol, whose conduction band lies too low. So three distorted starting structures were relaxed again at a k-point where that band lies 0.70 eV higher. None gave a settled structure with those electrons localised in the gap. A DX centre isn't ruled out."], "on_the_method": {"known_error": "Twenty donors' levels were 0.15 eV from measured ones on average, but the seven deeper than 0.1 eV were 0.4 off and the worst 1.4; formation energies were 0.5 eV off for Schottky and Frenkel pairs, nearly all in halides, and a like calculation of neutral oxygen vacancies was 0.8 eV off."}}, "run_times": {"this_property": ["Our DFT code, r²SCAN single point (8 atoms, 128 k-points): 8 s on 4 vCPUs (AMD EPYC).", "Our DFT code, HSE06 single point with band energies (8 atoms, 243 k-points, bands at 4 k-points): 70 s on 16 vCPUs (AMD EPYC).", "Our DFT code, r²SCAN single point with band energies (8 atoms, 300 k-points, bands at 4 k-points): 6 s on 4 vCPUs (AMD EPYC).", "Our DFT code, r²SCAN DFPT Γ-point phonons, permittivity and Born charges with their ground state (8 atoms, 363 k-points, further k-points of its own for the field's response): 34 s on 16 vCPUs (AMD EPYC).", "pydefect, finite-size charge corrections, 8 runs: 2 to 3 s each on 4 vCPUs (AMD EPYC), summing to 21 s.", "Its runs, timed or not, include those on the perfect crystal, and any on an element, but not those behind its hull of competing phases."]}}